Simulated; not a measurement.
{"formula": "GaTiSe3", "space_group": "P2_1/m", "property": "altermagnetism and spin splitting", "method": {"name": "r²SCAN+rVV10", "program": "dft", "known_error": "Its classing of a given order agreed with a second analysis for all 137 antiferromagnets in our tests, so it is as sure as the calculated order and structure."}, "notes": ["The remaining notes are on the crystal's structure and ground state.", "r²SCAN+rVV10 can give a metal moments that are too large, or that the real one lacks, and can choose the wrong order."], "caution": "The crystal's structure or ground state is in some doubt; see the notes after the results.", "structure": {"cell": {"a": 6.341, "b": 3.713, "c": 10.031, "beta": 95.63}, "sites": [["Ga", "2e", -0.0002, 0.25, 0.2321], ["Ti", "2e", 0.5322, 0.25, 0.6402], ["Se", "2e", 0.2314, 0.25, 0.4553], ["Se", "2e", 0.6278, 0.25, 0.2168], ["Se", "2e", 0.8274, 0.25, 0.859]], "relaxed_in": "r²SCAN+rVV10", "starting_structure": "a calculated one from the Alexandria database"}, "values": {"is_altermagnet": false, "largest_spin_moment_within_a_sphere_μB": 0.76}, "ground_state": {"method": "r²SCAN+rVV10", "program": "dft", "energy_above_hull_meV_per_atom": 83, "magnetic_order": "antiferromagnetic"}, "notes_on_the_results": {"notes": ["In the calculated order, spins are parallel out to 6.23 Å, and opposed in all of the Ti–Ti pairs at 6.34 Å and in all at 7.06 Å. The real crystal's pattern can be another.", "It isn't an altermagnet, since a translation takes one spin's atoms to the other's, which makes the two spins' bands the same at every k-point. None of the orders that were searched is one.", "The remaining notes are on the crystal's structure and ground state.", "The ground state's bands, in r²SCAN+rVV10, touch or overlap only slightly, and that functional can close a real gap."]}}